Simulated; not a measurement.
{"material": "amorphous SiO₂/largely crystalline HfO₂ with an oxide layer of 75% Ge and 25% Ca", "family": "dipole layers between amorphous silica and largely crystalline hafnia", "design": {"dopant": "Ge", "codopant": "Ca", "share": 25}, "added_cations_1e14_per_cm2": {"Ca": 1.81, "Ge": 5.44}, "method": "Learned potentials made this structure. NEP89 quenched the two films, and PET-MAD relaxed them, and then, with every mass set to 25 u, melted the middle of the stack at 5000 K, held it at 3200 K for 4.5 ps, cooled it to 1400 K in 9 ps and then to 100 K, and relaxed it. r²SCAN at 500 eV (PAW, Γ point, dipole correction) then relaxed it for up to 12 steps, towards 0.12 eV/Å. Atoms tagged 0 stayed where the potentials put them, and those tagged 2 moved as one body. The undoped stacks' and crystalline oxides' values were calculated beforehand in the DFT code, with the same PAW files. A threshold shift is the vacuum step of a blank, which is the same stack with a layer of HfO₂, less this stack's.", "check_against_measurements": "This method missed its check: for six elements, differences between mean shifts were 0.32 V off, where 0.25 was allowed and predicting no change gives 0.44. That supports a large change's direction, and not its size. The other quantities are unchecked. No measured shift was compared for Ca. No measured shift was compared for Ge.", "limits": "There is no silicon channel, gate metal or fixed charge, and the layer was put at the interface by hand. The potentials have no explicit long-range electrostatics. PET-MAD's energies favour large dipoles more than r²SCAN's do, so it probably exaggerates differences between layers. The slab's free faces can set its gap. The melt's height is fixed by an assumed volume for each oxide, which the added thickness mostly repeats.", "note": "This is one small glass. Its step scatters from glass to glass by 0.6 to 1.2 V, depending on the layer, so only the mean of many is a prediction. A state's shares are as the DFT code divides it among the atoms, and another division would give other shares.", "zero_of_the_shifts": "The blank only adds HfO₂ to HfO₂, which should shift nothing, yet its vacuum step lies 0.26 ± 0.05 V from that of the stack with no layer, for an unknown cause. So the zero of these shifts is unsure by about that much, and those from the blank were mostly more negative than the measured ones. This layer's mean shift is negative from the blank and positive from the stack with no layer, so the calculation doesn't show which way it moves a threshold.", "threshold_shift_of_all_cells_V": {"mean": -0.26, "standard_error": 0.087, "cells": 128, "mean_from_the_stack_with_no_layer": 0.005}, "r2SCAN": {"vacuum_step_hafnia_less_silica_eV": -0.73, "slab_gap_eV": 3.986, "highest_filled_state_shares": {"O": 0.95, "Si": 0.0, "Hf": 0.05, "Ca": 0.0, "Ge": 0.0}, "lowest_empty_state_shares": {"O": 0.55, "Si": 0.01, "Hf": 0.25, "Ca": 0.02, "Ge": 0.17}, "threshold_shift_V": -0.067, "largest_force_left_eV_per_angstrom": 0.104, "dopants": {"Ca": {"effective_coordination_number": 5.61, "oxygen_bond_angstrom": 2.409, "share_of_its_oxygens_on_Si": 0.5, "share_of_its_oxygens_on_Hf": 0.58}, "Ge": {"effective_coordination_number": 3.93, "oxygen_bond_angstrom": 1.755, "share_of_its_oxygens_on_Si": 0.14, "share_of_its_oxygens_on_Hf": 0.76}}, "Si_O_Si_bridges": 44, "oxygens_on_one_Si": 8, "O_O_bonds": 0}, "structure_from_the_learned_potentials": {"cell_angstrom": [10.5, 10.5, 29.0], "elements": "O Si O O Si O O O Si O O O Si Si O O Si O O Si Si Si O O O O O O O Si Si O O Si O Si Si O Si O O O O O O O Si O O Si O Si O Si O Si O O O Si O O O Si O O Si Si O O O O O O Hf O O Hf O Hf O Hf O O Hf O O O O O O Hf O O Hf Hf O O Hf O Hf O O O O O O Hf Hf Hf O Hf O Hf Hf O Hf O O O O Hf O O O Hf Hf O O Hf O O O Hf O O Hf O O O Hf O O O O O O O O Ca Ge O O Ge Ge O O Ca O Ge O Ge O Ge O O", "tags": "1110100111100111100000000110110111001101000010001111101001101001000010112221222212112121221121211111221121111122211211221122122112221211122212211111111111111111111111", "positions_angstrom": [[1.104, 9.73, 11.23], [0.9, 0.745, 11.678], [5.912, 6.088, 9.205], [5.727, 4.44, 7.342], [4.795, 8.687, 11.291], [9.86, 3.636, 5.942], [4.069, 10.345, 7.68], [7.678, 7.489, 10.339], [2.721, 4.413, 12.822], [6.985, 3.877, 9.77], [5.728, 7.68, 12.151], [3.89, 1.062, 5.338], [5.192, 7.603, 6.126], [5.987, 1.003, 10.855], [0.732, 4.998, 10.062], [3.204, 5.793, 9.186], [1.626, 6.163, 9.338], [2.062, 2.992, 5.691], [9.553, 6.292, 6.1], [6.739, 4.906, 8.499], [4.602, 10.347, 6.135], [10.162, 10.208, 6.568], [0.714, 2.523, 7.878], [4.682, 3.587, 5.254], [3.867, 2.398, 7.596], [6.952, 0.075, 13.48], [3.319, 3.59, 11.516], [0.279, 1.008, 5.77], [8.867, 2.243, 9.012], [8.454, 8.636, 9.435], [3.622, 2.554, 5.977], [1.611, 7.421, 10.376], [4.925, 1.652, 11.865], [7.32, 7.343, 11.9], [6.201, 0.14, 6.303], [4.479, 6.776, 8.97], [1.845, 8.368, 11.675], [0.507, 1.575, 10.347], [4.22, 1.172, 8.622], [3.229, 1.31, 9.908], [7.399, 4.626, 5.366], [4.439, 8.884, 5.428], [8.222, 4.952, 7.813], [5.248, 6.187, 5.331], [5.695, 1.328, 9.288], [1.017, 6.368, 7.807], [5.783, 4.693, 5.749], [9.318, 7.638, 8.436], [1.106, 7.896, 13.008], [0.003, 4.602, 11.446], [5.829, 9.91, 11.038], [3.423, 2.005, 11.391], [10.241, 0.884, 12.819], [8.778, 4.847, 6.266], [8.298, 8.289, 12.73], [7.301, 9.563, 6.805], [8.658, 9.953, 6.027], [2.971, 3.688, 14.274], [3.384, 8.845, 12.05], [10.303, 7.266, 7.191], [7.489, 1.605, 11.178], [10.142, 0.188, 8.122], [4.367, 7.405, 7.496], [8.14, 2.878, 10.287], [7.586, 9.566, 8.408], [0.325, 8.695, 6.537], [10.347, 1.604, 8.889], [0.586, 2.57, 6.262], [9.25, 3.576, 11.241], [6.732, 8.081, 6.403], [8.93, 9.711, 10.553], [4.412, 8.085, 9.876], [8.73, 9.449, 21.732], [5.231, 6.726, 21.931], [1.732, 8.2, 23.317], [0.122, 1.188, 16.333], [3.473, 1.804, 23.741], [10.478, 0.364, 22.211], [5.224, 4.196, 21.734], [10.478, 5.612, 22.218], [9.766, 8.474, 18.178], [5.233, 8.199, 23.321], [3.567, 5.562, 20.144], [3.832, 6.662, 16.012], [6.979, 0.362, 22.218], [1.958, 5.92, 17.661], [6.977, 1.802, 23.746], [6.942, 3.103, 19.097], [10.481, 9.495, 23.684], [1.729, 6.725, 21.929], [1.064, 8.275, 15.73], [8.672, 4.322, 19.459], [1.728, 1.476, 21.925], [6.673, 5.734, 15.687], [8.725, 2.948, 23.322], [1.661, 9.933, 19.516], [3.486, 10.457, 20.102], [8.861, 9.7, 15.089], [2.742, 4.674, 16.084], [3.771, 3.234, 17.058], [1.725, 2.948, 23.318], [6.984, 9.495, 23.694], [3.312, 5.872, 12.781], [1.337, 5.583, 14.855], [3.481, 7.056, 23.741], [8.656, 0.238, 17.9], [9.853, 2.783, 18.775], [5.364, 4.436, 19.616], [8.599, 10.204, 12.484], [2.543, 7.851, 17.202], [10.478, 1.801, 23.742], [3.479, 5.613, 22.216], [8.73, 6.726, 21.93], [7.067, 1.492, 17.756], [1.74, 5.996, 19.62], [8.728, 1.479, 21.928], [10.154, 9.708, 16.649], [1.939, 1.559, 18.561], [3.483, 9.498, 23.692], [10.482, 7.053, 23.745], [10.358, 10.488, 20.085], [8.608, 9.427, 19.447], [5.236, 9.446, 21.736], [5.229, 1.475, 21.932], [7.082, 5.448, 20.171], [8.732, 8.199, 23.318], [6.978, 5.611, 22.219], [10.367, 5.478, 20.067], [9.424, 6.95, 14.698], [3.478, 0.362, 22.215], [6.969, 4.244, 23.695], [1.735, 9.447, 21.731], [1.658, 9.713, 17.531], [5.225, 2.95, 23.32], [6.964, 0.188, 19.974], [1.993, 7.922, 19.294], [5.269, 9.694, 19.439], [8.72, 4.198, 21.737], [6.983, 7.052, 23.746], [1.726, 4.197, 21.735], [5.837, 7.235, 17.146], [10.471, 4.244, 23.691], [3.474, 4.247, 23.692], [5.016, 0.9, 18.259], [7.282, 5.917, 12.746], [1.065, 4.006, 12.534], [8.84, 4.267, 14.636], [8.599, 5.124, 17.628], [4.344, 8.507, 17.931], [0.36, 2.797, 14.507], [7.056, 9.794, 15.071], [5.349, 5.62, 18.058], [6.805, 8.4, 18.679], [3.664, 2.088, 18.368], [7.815, 4.522, 16.194], [6.435, 0.323, 16.282], [4.036, 2.93, 19.789], [5.1, 6.487, 14.032], [6.208, 8.272, 15.317], [0.554, 2.294, 17.642], [1.09, 3.568, 16.575], [0.668, 7.105, 14.49], [2.265, 1.338, 12.322], [8.793, 5.724, 13.65], [9.851, 5.855, 12.233], [7.454, 2.844, 16.391]]}, "structure_after_r2SCAN": {"cell_angstrom": [10.5, 10.5, 29.0], "elements": "O Si O O Si O O O Si O O O Si Si O O Si O O Si Si Si O O O O O O O Si Si O O Si O Si Si O Si O O O O O O O Si O O Si O Si O Si O Si O O O Si O O O Si O O Si Si O O O O O O Hf O O Hf O Hf O Hf O O Hf O O O O O O Hf O O Hf Hf O O Hf O Hf O O O O O O Hf Hf Hf O Hf O Hf Hf O Hf O O O O Hf O O O Hf Hf O O Hf O O O Hf O O Hf O O O Hf O O O O O O O O Ca Ge O O Ge Ge O O Ca O Ge O Ge O Ge O O", "tags": "1110100111100111100000000110110111001101000010001111101001101001000010112221222212112121221121211111221121111122211211221122122112221211122212211111111111111111111111", "positions_angstrom": [[1.166, 9.771, 11.179], [0.96, 0.771, 11.653], [5.9, 6.077, 9.204], [5.727, 4.44, 7.342], [4.743, 8.696, 11.285], [9.86, 3.636, 5.942], [4.069, 10.345, 7.68], [7.61, 7.485, 10.264], [2.726, 4.573, 12.586], [6.994, 3.892, 9.768], [5.679, 7.654, 12.107], [3.89, 1.062, 5.338], [5.192, 7.603, 6.126], [5.999, 1.017, 10.853], [0.734, 5.014, 10.051], [3.199, 5.797, 9.17], [1.627, 6.177, 9.328], [2.062, 2.992, 5.691], [9.553, 6.292, 6.1], [6.739, 4.906, 8.499], [4.602, 10.347, 6.135], [10.162, 10.208, 6.568], [0.714, 2.523, 7.878], [4.682, 3.587, 5.254], [3.867, 2.398, 7.596], [7.046, -0.028, 13.299], [3.34, 3.66, 11.352], [0.279, 1.008, 5.77], [8.874, 2.255, 8.998], [8.449, 8.625, 9.428], [3.622, 2.554, 5.977], [1.556, 7.477, 10.295], [4.95, 1.734, 11.839], [7.24, 7.263, 11.806], [6.201, 0.14, 6.303], [4.479, 6.776, 8.97], [1.822, 8.352, 11.635], [0.522, 1.6, 10.336], [4.22, 1.172, 8.622], [3.233, 1.306, 9.9], [7.399, 4.626, 5.366], [4.439, 8.884, 5.428], [8.222, 4.952, 7.813], [5.248, 6.187, 5.331], [5.695, 1.329, 9.276], [1.017, 6.368, 7.807], [5.783, 4.693, 5.749], [9.318, 7.638, 8.436], [0.895, 8.005, 12.917], [0.015, 4.59, 11.429], [5.735, 9.937, 11.028], [3.452, 2.068, 11.345], [10.304, 0.877, 12.797], [8.778, 4.847, 6.266], [8.28, 8.066, 12.7], [7.301, 9.563, 6.805], [8.658, 9.953, 6.027], [3.434, 4.129, 14.005], [3.344, 8.845, 12.062], [10.303, 7.266, 7.191], [7.485, 1.629, 11.137], [10.142, 0.188, 8.122], [4.367, 7.405, 7.496], [8.141, 2.879, 10.28], [7.586, 9.566, 8.408], [0.325, 8.695, 6.537], [10.347, 1.604, 8.889], [0.586, 2.57, 6.262], [9.262, 3.568, 11.235], [6.732, 8.081, 6.403], [8.959, 9.627, 10.593], [4.384, 8.087, 9.868], [8.716, 9.408, 21.482], [5.216, 6.685, 21.682], [1.717, 8.159, 23.067], [0.085, 1.142, 16.127], [3.458, 1.763, 23.491], [10.463, 0.322, 21.961], [5.209, 4.155, 21.485], [10.463, 5.571, 21.968], [9.783, 8.4, 17.975], [5.218, 8.158, 23.072], [3.563, 5.538, 19.894], [3.837, 6.669, 15.788], [6.964, 0.321, 21.968], [1.995, 5.87, 17.447], [6.962, 1.76, 23.496], [6.941, 3.054, 18.891], [10.466, 9.454, 23.434], [1.714, 6.684, 21.679], [1.033, 8.178, 15.57], [8.657, 4.299, 19.228], [1.713, 1.435, 21.675], [6.609, 5.635, 15.422], [8.71, 2.907, 23.072], [1.649, 9.896, 19.298], [3.48, 10.421, 19.857], [8.916, 9.628, 14.844], [2.797, 4.667, 15.891], [3.776, 3.12, 16.757], [1.711, 2.906, 23.068], [6.969, 9.454, 23.444], [3.054, 6.1, 12.344], [1.377, 5.537, 14.645], [3.466, 7.015, 23.491], [8.666, 0.15, 17.677], [9.855, 2.792, 18.494], [5.351, 4.39, 19.372], [8.79, 9.971, 12.582], [2.542, 7.812, 16.986], [10.463, 1.76, 23.492], [3.464, 5.571, 21.966], [8.715, 6.685, 21.68], [7.07, 1.408, 17.6], [1.728, 5.964, 19.397], [8.713, 1.438, 21.679], [10.187, 9.649, 16.469], [1.932, 1.525, 18.324], [3.468, 9.457, 23.443], [10.467, 7.012, 23.496], [10.344, 10.447, 19.84], [8.597, 9.342, 19.222], [5.221, 9.405, 21.486], [5.214, 1.434, 21.682], [7.056, 5.426, 19.916], [8.717, 8.158, 23.069], [6.963, 5.57, 21.97], [10.346, 5.447, 19.819], [9.378, 6.821, 14.701], [3.463, 0.321, 21.965], [6.954, 4.203, 23.446], [1.72, 9.406, 21.482], [1.659, 9.687, 17.303], [5.21, 2.909, 23.071], [6.955, 0.135, 19.709], [1.979, 7.888, 19.06], [5.248, 9.628, 19.215], [8.705, 4.157, 21.488], [6.968, 7.011, 23.497], [1.711, 4.156, 21.485], [5.829, 7.172, 16.923], [10.456, 4.203, 23.442], [3.459, 4.206, 23.443], [5.008, 0.837, 18.026], [7.217, 5.782, 12.541], [1.118, 3.972, 12.472], [8.749, 4.203, 14.459], [8.501, 5.108, 17.403], [4.35, 8.45, 17.722], [0.09, 2.723, 14.343], [7.069, 9.702, 14.9], [5.298, 5.514, 17.764], [6.805, 8.319, 18.46], [3.662, 2.022, 18.103], [7.728, 4.435, 16.0], [6.461, 0.225, 16.106], [4.013, 2.892, 19.514], [4.958, 6.238, 13.802], [6.265, 8.175, 15.128], [0.572, 2.274, 17.39], [1.131, 3.503, 16.272], [0.594, 7.016, 14.332], [2.305, 1.416, 12.296], [8.676, 5.718, 13.552], [9.876, 5.824, 12.247], [7.429, 2.751, 16.211]]}, "run_times": ["melt and quench of 2 cells with the learned potential PET-MAD, 64 runs (166 atoms): 2,285 to 4,811 s each on 4 vCPUs (AMD EPYC, Intel Xeon).", "r²SCAN relaxation, 128 runs (166 atoms): 95 to 694 s each on 16 vCPUs (AMD EPYC, Intel Xeon).", "HSE06 single point, 4 runs (166 atoms): 393 to 558 s each on 16 vCPUs (AMD EPYC)."]}